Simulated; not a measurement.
{"formula": "Li2PdO3", "space_group": "C2/m", "property": "refractive index and optical absorption", "method": {"name": "r²SCAN by independent particles, moved to HSE06's gap, without excitons, local fields, phonons or spin–orbit coupling", "program": "dft", "known_error": "In our tests on 54 crystals with direct gaps over 1.2 eV, it missed the refractive index measured below the gap by 3% on average, while Abbe numbers were about a quarter too high, and absorption near the edge was often only half the measured."}, "notes": ["If this gap lies between the filled and the empty d levels of Pd, excitations within that shell can absorb light far below it.", "The onsets share the error of HSE06's gap. We have no test on such crystals, and in our tests on nine compounds of Pd, Pt or Ir without moments, none an oxide, fluoride or chloride, HSE06 missed the measured gap by 0.3 eV on average, either way.", "Coordinates of k are in the reciprocal axes of the conventional cell.", "The remaining notes are on the crystal's structure and ground state.", "In our tests on compounds of Rh, Ir, Pd, Pt or Au with oxygen or a halogen, the gap in r²SCAN was typically 30 to 50% narrower than HSE06's, which may itself be too wide."], "values": {"refractive_index_at_long_wavelengths": 2.44, "electronic_permittivity": 5.94, "refractive_index_at_589_nm": 2.59, "refractive_index_at_589_nm_by_polarisation": {"perpendicular to the ab plane": 2.46, "along b": 2.63, "along a": 2.65}, "birefringence_at_long_wavelengths": 0.164, "birefringence_at_589_nm": 0.192, "abbe_number": 12, "onset_of_direct_absorption_at_1_per_μm_eV": 3.53, "onset_above_band_gap_eV": 0.33, "onset_of_direct_absorption_at_10_per_μm_eV": 3.71, "direct_absorption_at_589_nm_per_μm": 0, "efficiency_of_an_ideal_solar_cell_0.5_μm_thick_by_direct_absorption_percent": 1.1}, "structure": {"cell": {"a": 5.111, "b": 8.839, "c": 5.073, "beta": 109.66}, "sites": [["Li", "2a", 0, 0, 0], ["Li", "2d", 0, 0.5, 0.5], ["Li", "4g", 0, 0.3365, 0], ["Pd", "4h", 0, 0.1667, 0.5], ["O", "4i", 0.2314, 0, 0.7366], ["O", "8j", 0.2484, 0.1738, 0.2661]], "relaxed_in": "r²SCAN", "starting_structure": "a calculated one from the Materials Project"}, "ground_state": {"method": "r²SCAN", "program": "dft", "energy_above_hull_meV_per_atom": 0, "magnetic_order": "none"}, "notes_on_the_results": {"notes": ["Every transition is moved up by 1.40 eV, which makes the least direct gap 3.39 eV, as in HSE06. The band gap in HSE06 is 3.20 eV, and without phonons nothing is absorbed between the two.", "The transition across r²SCAN's least direct gap, at a point near k = (0.11, 1, 0.4), is forbidden or nearly so: its Kane energy 2|p|²/m is under 0.01 eV. The first transition at that point whose mean Kane energy is 1 eV or more lies 1.68 eV higher.", "The polarisations' onsets lie close together: their spread, from where one reaches 1 per μm to where all do, is 0.04 eV.", "Up to 10 eV, the mean ε₂, smoothed by 0.1 eV, has peaks of 17 at 5.5 eV and 2.4 at 7.9 eV."]}, "run_times": {"this_property": ["HSE06 single point with band energies (12 atoms, 100 k-points, bands at 6 k-points): 10 s on 16 vCPUs (AMD EPYC).", "r²SCAN single point with independent-particle optics (12 atoms, 180 k-points, 81 bands, k·p interpolation between the k-points): 65 s on 4 vCPUs (AMD EPYC).", "r²SCAN single point with independent-particle optics (12 atoms, 180 k-points, 1 k-point for the optics, 26 empty bands): 14 s on 4 vCPUs (AMD EPYC).", "Together these used 7.9 vCPU-minutes."]}}